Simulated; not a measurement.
{"formula": "Bi2Te3", "space_group": "R-3m", "property": "a dopant's or impurity's charge states, levels and formation energy", "of": {"defect": "Br on Te's site", "site": ["Te", "3a", 0, 0, 0]}, "series": ["Guests on Te's site in Bi2Te3 (R-3m)", "Br on Te's site in different crystals"], "results": {"r²SCAN+rVV10": {"method": {"name": "r²SCAN+rVV10 supercell at one k-point, searched from several starting structures in PBEsol, corrected for its size, and set against HSE06's band edges, with the energies of the states that are stable or nearly so from a larger supercell of 95 atoms at four k-points", "program": "VASP 6.6.1 for the supercells and the alignment of the band edges, and our DFT code for the host's permittivities, gap in HSE06 and competing phases, with our own scripts for the search, the relaxations and the size correction", "known_error": "As it's run here, 16 levels of single donors were 0.12 eV from measured ones on average, or 39% of their mean depth. It gave no value for 4 more, which may be the harder ones. For impurities of all sorts it missed our pass mark in Ge, since it lacked over a fifth of the levels and it often mistook the change from one guest to another: 29 levels were 24% of the gap off on average, and mostly too high. The tests of the method as it's run here weren't blind: the calculation, and our rules for which values count, were refined after results on those cases had been seen, though nothing was fitted to them. With earlier builds and no larger supercell, a blind test missed our pass mark on 20 donors, whose depths were 0.15 eV from measured ones on average (75% of the mean depth). Formation energies were checked only for 8 interstitial 3d metals in Si, and were 0.43 eV (16%) from measured ones on average, and mostly too low.", "formation_energies": "They are VASP's, all lowered by 0.01 eV, which is our DFT code's difference from it on single points at a charge of +1, each with its own elements. That is because VASP's PAW files here are lighter."}, "values": {"host_band_gap_in_HSE06_eV": 0.84, "stable_charges": [1, 0], "transition_levels": [{"charges": "+1/0", "rests_on": "a hydrogen-like model with r²SCAN's band mass", "above_valence_band_eV": 0.84, "below_conduction_band_eV": 0.0, "kind": "shallow donor"}], "formation_energy_with_fermi_level_at_valence_band_top_eV": {"+1": -0.37, "0": 0.47}, "formation_energy_with_fermi_level_in_mid_gap_eV": 0.05, "growth_for_these_energies": {"favours_the_defect": "most", "chemical_potentials_from_elements_at_0_K_eV": {"Br": -1.19, "Te": -0.45}, "in_equilibrium_with": ["solid Bi₈Te₇ from the Materials Project", "solid BiTeBr from the Materials Project"]}}, "bader_charges": {"method": "Bader's partition of r²SCAN+rVV10's density in our DFT code, on VASP's structures and spins, in units of e. They are usually much smaller than formal charges.", "by_the_cell's_charge": {"+1": {"guest": -0.64, "atom_that_it_replaces": -0.65, "nearest_neighbours": [{"element": "Bi", "count": 6, "mean_charge": 0.78, "in_the_perfect_crystal": 0.74}]}}}, "second_code": {"method": "Our DFT code repeated the stable states in r²SCAN+rVV10 as single points on VASP's structures and spins, with its own PAW files and its own energies of the elements. It then searched each for a lower electronic state, with the spin free and the atoms held. The structures, the band edges, any change in a larger supercell and any hydrogen-like estimate are taken from the first calculation, so those aren't checked.", "formation_energy_from_the_elements_in_mid_gap": {"VASP_eV": -0.68, "dft_eV": -0.69, "difference_as_percent": -1.8}, "search_by_charge": {"+1": "It found no state more than 0.05 eV lower."}}}, "HSE06": {"method": {"name": "HSE06 supercell at one k-point, with the atoms relaxed from where r²SCAN+rVV10 left them after a search in PBEsol, and corrected for its size, with r²SCAN+rVV10's changes of energy in a larger supercell of 95 atoms at four k-points", "program": "Our DFT code, after the semilocal runs in VASP 6.6.1, with our own scripts for the search, the relaxations and the size correction", "known_error": "As it's run here, 19 levels of single donors were 0.10 eV from measured ones on average, or 32% of their mean depth. It gave no value for 1 more, which may be the harder ones. For impurities of all sorts it missed our pass mark in Ge, since it lacked over a fifth of the levels and it often mistook the change from one guest to another: 30 levels were 24% of the gap off on average, and mostly too high. The tests of the method as it's run here weren't blind: the calculation, and our rules for which values count, were refined after results on those cases had been seen, though nothing was fitted to them. With an earlier build of VASP, no larger supercell and the atoms held, a blind test missed our pass mark on 20 donors, whose depths were 0.13 eV from measured ones on average (59% of the mean depth)."}, "values": {"host_band_gap_eV": 0.86, "stable_charges": [1, 0], "transition_levels": [{"charges": "+1/0", "rests_on": "a hydrogen-like model with r²SCAN's band mass", "above_valence_band_eV": 0.86, "below_conduction_band_eV": 0.0, "kind": "shallow donor"}]}, "second_code": {"method": "For a random sample, VASP repeated this study in HSE06 with its own PAW files, from the same structures of r²SCAN's, which it relaxed. It shares the host's gap, the step from the supercell's k-point to the valence-band top, the permittivity and r²SCAN's changes in a larger supercell. It tried only the spins that r²SCAN had, and made no search for a lower state.", "formation_energy_from_the_elements_in_mid_gap": {"dft_eV": -0.67, "VASP_eV": -0.69, "difference_as_percent": -3.2}, "result": "Neither code has a settled deep level."}}, "DD-RSH-CAM": {"method": {"name": "DD-RSH-CAM supercell at one k-point, with the atoms relaxed from where r²SCAN+rVV10 left them after a search in PBEsol, and corrected for its size, with r²SCAN+rVV10's changes of energy in a larger supercell of 95 atoms at four k-points", "program": "Our DFT code, after the semilocal runs in VASP 6.6.1, with our own scripts for the search, the relaxations and the size correction", "known_error": "As it's run here, 20 levels of single donors were 0.15 eV from measured ones on average, or 50% of their mean depth, and mostly too deep. For impurities of all sorts it missed our pass mark in Ge, since it lacked over a fifth of the levels and it often mistook the change from one guest to another: 30 levels were 23% of the gap off on average, and mostly too high. The tests of the method as it's run here weren't blind: the calculation, and our rules for which values count, were refined after results on those cases had been seen, though nothing was fitted to them. With an earlier build of VASP, no larger supercell and the atoms held, a blind test missed our pass mark on 17 donors, whose depths were 0.19 eV from measured ones on average (79% of the mean depth)."}, "values": {"host_band_gap_eV": 0.7, "stable_charges": [1, 0], "transition_levels": [{"charges": "+1/0", "rests_on": "a hydrogen-like model with r²SCAN's band mass", "above_valence_band_eV": 0.7, "below_conduction_band_eV": 0.0, "kind": "shallow donor"}]}, "second_code": {"method": "For a random sample, VASP repeated this study in DD-RSH-CAM with its own PAW files, from the same structures of r²SCAN's, which it relaxed. It shares the host's gap, the step from the supercell's k-point to the valence-band top, the permittivity and r²SCAN's changes in a larger supercell. It tried only the spins that r²SCAN had, and made no search for a lower state.", "result": "Neither code has a settled deep level."}}}, "formation_energy_from_the_elements_in_mid_gap": {"about": "The guest comes from its element at 0 K, and any atom that it replaces returns to its own, so no compound limits their chemical potentials. The Fermi level is in the middle of HSE06's gap, and each method has its own lowest charge there. The elements have r²SCAN's structures and magnetic orders in each method, but for weak moments and moves worth under 0.05 eV, and any change that r²SCAN found in a larger supercell is added in each. Unless it's noted otherwise, the r²SCAN and rev-vdW-DF2 values are VASP's, shifted by our DFT code's difference from it on single points in r²SCAN. The HSE06 value comes from the same code and supercells as its levels, with no dispersion forces. The rev-vdW-DF2 value comes from single points in VASP on r²SCAN's structures and spins, at each charge within 0.5 eV of the lowest in r²SCAN. HSE06's and rev-vdW-DF2's formation energies haven't been checked against measurements.", "r²SCAN+rVV10": {"program": "VASP, shifted towards our DFT code", "charge": 1, "energy_eV": -0.69}, "HSE06": {"program": "our DFT code", "charge": 1, "energy_eV": -0.67, "by_charge_with_fermi_level_at_valence_band_top_eV": {"+1": -1.1}}, "rev-vdW-DF2": {"program": "VASP, shifted towards our DFT code", "charge": 1, "energy_eV": -0.61}, "agreement": {"on_the_sign": "they agree", "spread_eV": 0.08, "spread_as_percent_of_the_mean_size": 12}}, "explaining_quantities": {"about": "These are for the first supercell, and the charges that came out stable, except those whose energy is only an estimate. Each functional relaxes from the last one's structure, and stops once it's predicted to gain under 8 meV more (16 in r²SCAN, after its first step), so distances may be a few hundredths of an Å off its own minimum, or still the last one's. One k-point can split bonds that should be equal, by as much as 6% for a soft centre in a narrow gap, and so a splitting of that size doesn't show a real distortion. A guest's move off its site may be false too. Orbitals are Kohn–Sham ones at the supercell's one k-point, which misses the band edges, and count from that functional's own valence-band top with no correction for the cell's charge, so they aren't transition levels. The nearest atoms needn't all be bonded.", "host_band_edges_on_r²SCAN+rVV10's_structure_with_the_mean_potentials_aligned": {"r²SCAN+rVV10": {"valence_band_top_eV": 0.0, "conduction_band_bottom_eV": 0.66}, "HSE06": {"valence_band_top_eV": -0.18, "conduction_band_bottom_eV": 0.66}}, "host_static_permittivity_in_r²SCAN_principal_values": [23.5, 102.9, 102.9], "r²SCAN+rVV10": {"moments_and_shares": "within VASP's atomic spheres", "nearest_atoms_of_the_replaced_atom_Å": {"Bi": [3.25, 3.25, 3.27, 3.27, 3.28, 3.28]}, "by_charge": {"+1": {"no_atom_moved_in_this_functional": true, "nearest_atoms_Å": {"Bi": [3.33, 3.33, 3.33, 3.33, 3.35, 3.35]}, "guest_off_its_site_Å": 0.01, "largest_move_of_a_host_atom_Å": 0.09, "the_cell's_moment_μB": 0, "highest_filled_orbital": {"eV": -0.31, "percent_on_the_guest": 0}, "lowest_empty_orbital": {"eV": 1.12, "percent_on_the_guest": 1}}}}, "HSE06": {"moments_and_shares": "Hirshfeld's and Voronoi's, in our DFT code", "nearest_atoms_of_the_replaced_atom_Å": {"Bi": [3.25, 3.25, 3.27, 3.27, 3.27, 3.27]}, "by_charge": {"+1": {"no_atom_moved_in_this_functional": true, "nearest_atoms_Å": {"Bi": [3.32, 3.32, 3.32, 3.33, 3.34, 3.34]}, "guest_off_its_site_Å": 0.01, "largest_move_of_a_host_atom_Å": 0.09, "the_cell's_moment_μB": 0, "highest_filled_orbital": {"eV": -0.29, "percent_on_the_guest": 0}, "lowest_empty_orbital": {"eV": 1.42, "percent_on_the_guest": 2}}}}, "DD-RSH-CAM": {"moments_and_shares": "Hirshfeld's and Voronoi's, in our DFT code", "nearest_atoms_of_the_replaced_atom_Å": {"Bi": [3.25, 3.25, 3.27, 3.27, 3.28, 3.28]}, "by_charge": {"+1": {"no_atom_moved_in_this_functional": true, "nearest_atoms_Å": {"Bi": [3.33, 3.33, 3.33, 3.33, 3.35, 3.35]}, "guest_off_its_site_Å": 0.01, "largest_move_of_a_host_atom_Å": 0.09, "the_cell's_moment_μB": 0, "highest_filled_orbital": {"eV": -0.33, "percent_on_the_guest": 0}, "lowest_empty_orbital": {"eV": 1.23, "percent_on_the_guest": 2}}}}}, "structure": {"host": {"relaxed_in": "r²SCAN+rVV10", "relaxed_by": "our DFT code", "cell": {"a": 4.395, "c": 31.38}, "sites": [["Bi", "6c", 0, 0, 0.3984], ["Te", "3a", 0, 0, 0], ["Te", "6c", 0, 0, 0.2137]], "starting_structure": "a measured one from the Crystallography Open Database"}, "defect_in_r²SCAN+rVV10": {"supercell_vectors_Å": [[-10.987, 3.806, 0.0], [-2.197, 6.344, -10.46], [-2.197, -8.881, -10.46]], "the_16_nearest_atoms_from_the_guest_by_charge_Å": {"+1": [["Bi", 0.0, 2.56, 2.12], ["Bi", -2.22, 1.29, -2.12], ["Bi", 2.22, 1.3, -2.11], ["Bi", 2.21, -1.31, 2.12], ["Bi", -2.24, -1.32, 2.11], ["Bi", -0.02, -2.59, -2.12], ["Te", -2.18, 3.78, 0.0], ["Te", 4.37, 0.0, 0.01], ["Te", 2.18, 3.79, 0.01], ["Te", 2.17, -3.8, 0.0], ["Te", -4.38, -0.02, 0.0], ["Te", -2.19, -3.82, -0.01], ["Te", 2.22, -1.25, -3.79], ["Te", -2.24, 1.22, 3.79], ["Te", 2.17, 1.22, 3.85], ["Te", -2.18, -1.24, -3.85]]}}}, "notes": {"on all the methods": ["Charges from +1 to −1 were calculated, in a supercell of 50 atoms whose images lie 11.6 Å apart. There, at one mean-value k-point, away from Γ, VASP relaxed 31 defect structures with PBEsol, and then, with r²SCAN+rVV10, the best at each charge that the defect held. A relaxation stops, often at its first step in the second functional, once it is predicted to gain under 4 meV more in the first or 8 meV in the second (16 after its first step), and that gain is counted. One that runs out of steps may have up to 50 meV left. The size correction (after Kumagai and Oba) uses a static permittivity of 23 to 103 by axis. Of the structures in PBEsol, 4 began from random distortions on the reported site, at a charge of +1. Where PBEsol left other forms near the best there, the lowest few were relaxed in r²SCAN+rVV10 too. Last, two in PBEsol began from the best structure of a nearby charge. That stage found no clearly lower state that is counted. Each of two sites of Te had its own search through the charges. The numbers here are for the site Te1, on which the defect costs least in r²SCAN+rVV10, to within 0.05 eV, at a charge of +1.", "The levels on the other site are only for information, and are from r²SCAN+rVV10's energies in the first supercell, counted from HSE06's valence-band top. On Te2 it costs 0.15 eV more in mid-gap, and has (+1/0) shallow, under 0.01 eV from the conduction-band bottom by a hydrogen-like model.", "Only the nearest neighbours are listed, so longer bonds may be left out.", "An element's sites are numbered in the order in which the structure lists them.", "Every value leaves out spin–orbit coupling, which in r²SCAN+rVV10 narrows the host's gap by 0.60 eV (88%).", "The host was relaxed with its symmetry kept. On a coarser k-mesh that both codes took, VASP's gap with the supercell's PAW files differs from our DFT code's in HSE06 by −0.060 eV (−7.1%), and in DD-RSH-CAM by −0.023 eV (−3.4%). The conduction-band bottom is set by our DFT code's gap, so depths below it from VASP's cells would change by as much against VASP's own.", "DD-RSH-CAM's share of exact exchange comes from the electronic permittivity in r²SCAN, and wasn't made self-consistent. Fitted to the screening in the random-phase approximation on r²SCAN's bands, its inverse range is 1.16 Å⁻¹.", "Spin–orbit coupling closes the host's gap in r²SCAN, or nearly does, and may invert its bands, so that gap's change may understate how far the edges move.", "The search can still miss a lower structure. In 91 settled defects of a random sample, twelve further random starting structures at each charge that they held lowered the least energy at some Fermi level by over 0.1 eV in 11, in r²SCAN's first supercell. The median of those falls was 0.4 eV (17% of the gap), and the largest 1.9 eV. Counting unstable charges too, 27 of 424 states fell by over 0.1 eV. This record's values include no such further random structures.", "To scale any error here, 0.1 eV is 12% of this crystal's gap in HSE06. The tests and other runs of ours that the methods' notes cite mostly used earlier builds of the programs."], "on r²SCAN+rVV10": ["Aligned by the mean electrostatic potential, HSE06's valence-band top lies 0.18 eV below r²SCAN+rVV10's, and its conduction-band bottom level with r²SCAN+rVV10's, whose gap is 0.66 eV with the supercell's settings. Unless it is said below, a deep level stays put while those edges move, so its depth changes by that edge's shift.", "With r²SCAN+rVV10, VASP also relaxed the states that are stable or nearly so in a larger supercell, of 95 atoms whose images lie 15.2 Å apart, and corrected them likewise. That changed their energies by −0.07 eV at +1. In that cell they and the perfect crystal were last relaxed with four k-points in place of one, which by itself changed their energies by up to 0.07 eV. The results include those changes, while the structures are the first cell's. Any other charge takes the change of the nearest one that was repeated. Counting from the valence-band top, the first cell alone gave (+1/0) shallow, under 0.01 eV from the conduction-band bottom by a hydrogen-like model.", "The level (+1/0) is shallow: no deeper state of its electron was found by a search that began in PBEsol, and a hydrogen-like model with a calculated band mass of 0.18 free-electron masses binds it by under 0.01 eV. No negative state was found to be stable in the gap (though the crossing (+1/−1) lies only 0.26 eV inside the conduction band).", "At a charge of +1, it has 6 Bi at 3.34 Å, where Te had 6 Bi at 3.26 Å.", "At a charge of −1 it or the atoms near it can rearrange, but the best such structure that was found misses being stable by 0.51 eV where it comes nearest: it has 6 Bi at 3.01 to 3.52 Å, where Te had 6 Bi at 3.26 Å, and lies 0.6 Å off the site.", "Br₂ is taken as no richer than at 1000 K and 1 bar, and all else is at 0 K. With the Fermi level less than 0.37 eV above the valence-band top its energy is below zero, so it would form until it had pushed the Fermi level back.", "The chemical potentials rest on energies at 0 K in r²SCAN+rVV10, by our DFT code, of the elements, the host and any competing phases, each relaxed within its symmetry and searched for lower magnetic states in small cells. Those phases were picked from lists of known and predicted crystals by earlier calculations and learned potentials' estimates, so one may have been missed. Unmeasured cells that seem to be only the host with a little of the guest weren't counted.", "The potentials depend on a compound of which our lists have no measured structure. If it isn't really so stable, the defect would usually cost less."], "on HSE06": ["Our DFT code then relaxed the perfect cell and three of the defect's structures in HSE06, on the same lattice but without dispersion forces. The perfect cell's atoms moved by up to 0.03 Å, which gained 0.03 eV, and the defect's structures were given the same moves beforehand. The valence-band top and the gap of 0.86 eV are HSE06's by our DFT code for the crystal's own cell, whose atoms were relaxed likewise, but on a k-mesh and with its symmetry kept. That widened the gap by 0.02 eV.", "At each structure's end our DFT code searched for a lower electronic state, with the net spin free. The atoms were held in that search, so it can miss a state that is lower only once they have moved. For the states that count it found none more than 0.03 eV lower.", "With r²SCAN+rVV10, VASP also relaxed the states that are stable or nearly so in a larger supercell, of 95 atoms whose images lie 15.2 Å apart, and corrected them likewise. That changed their energies by −0.07 eV at +1. In that cell they and the perfect crystal were last relaxed with four k-points in place of one, which by itself changed their energies by up to 0.07 eV. HSE06 wasn't run in that cell, and its energies at those charges are given the same changes. Any other charge takes the change of the nearest one that was repeated.", "As the Fermi level rises through the gap, the defect's charge goes from +1 to 0. (+1/0) is shallow: no deeper state of its electron was found, and a hydrogen-like model with a calculated band mass of 0.18 free-electron masses binds it by under 0.01 eV. No negative state was found to be stable in the gap (though the crossing (+1/−1) lies only 0.25 eV inside the conduction band).", "Counting from the valence-band top, the study from r²SCAN+rVV10's energies, in HSE06's gap of 0.84 eV on r²SCAN's structure, has (+1/0) shallow, under 0.01 eV from the conduction-band bottom by a hydrogen-like model.", "At a charge of +1, it has 6 Bi at 3.33 Å, where Te had 6 Bi at 3.25 Å.", "At a charge of −1 it can rearrange, but the best such structure that was found misses being stable by 0.50 eV where it comes nearest: it has 6 Bi at 3.00 to 3.53 Å, where Te had 6 Bi at 3.25 Å, and lies 0.6 Å off the site.", "In HSE06 some of the charge is in a band at a charge of 0, so that state is left out.", "The defect's own relaxation in HSE06 gained 0.00 eV at +1 and 0.02 eV at −1.", "These further numbers aren't settled. A state at a charge of 0 isn't counted, since some of the charge is in a band. If it is counted, then by HSE06's own states, at +1, 0 and −1, (+1/0) lies 0.44 eV inside the conduction band. The energy of so spread an electron depends on the cell. At its one k-point, the perfect crystal's lowest empty level lies 0.58 eV above the conduction-band bottom, and the electron gains up to 0.07 eV by exchange with itself.", "A shallow level's depth isn't the hybrid's own, since the model takes the mass and permittivity that the study in r²SCAN used."], "on DD-RSH-CAM": ["Our DFT code then relaxed the perfect cell and three of the defect's structures in DD-RSH-CAM, on the same lattice but without dispersion forces. The perfect cell's atoms hardly moved. The valence-band top and the gap of 0.70 eV are DD-RSH-CAM's by our DFT code for the crystal's own cell, whose atoms were relaxed likewise, but on a k-mesh and with its symmetry kept. That hardly changed the gap. DD-RSH-CAM's share of exact exchange falls from 100% at short range to 4% at long range, which is the inverse of the crystal's electronic permittivity, and is half way between at 0.4 Å.", "At each structure's end our DFT code searched for a lower electronic state, with the net spin free. The atoms were held in that search, so it can miss a state that is lower only once they have moved. For the states that count it found none more than 0.03 eV lower.", "With r²SCAN+rVV10, VASP also relaxed the states that are stable or nearly so in a larger supercell, of 95 atoms whose images lie 15.2 Å apart, and corrected them likewise. That changed their energies by −0.07 eV at +1. In that cell they and the perfect crystal were last relaxed with four k-points in place of one, which by itself changed their energies by up to 0.07 eV. DD-RSH-CAM wasn't run in that cell, and its energies at those charges are given the same changes. Any other charge takes the change of the nearest one that was repeated.", "As the Fermi level rises through the gap, the defect's charge goes from +1 to 0. (+1/0) is shallow: no deeper state of its electron was found, and a hydrogen-like model with a calculated band mass of 0.18 free-electron masses binds it by under 0.01 eV. No negative state was found to be stable in the gap (though the crossing (+1/−1) lies only 0.27 eV inside the conduction band).", "Counting from the valence-band top, the study from r²SCAN+rVV10's energies, in HSE06's gap of 0.8 eV, has (+1/0) shallow, under 0.01 eV from the conduction-band bottom by a hydrogen-like model.", "At a charge of +1, it has 6 Bi at 3.34 Å, where Te had 6 Bi at 3.26 Å.", "At a charge of −1 it can rearrange, but the best such structure that was found misses being stable by 0.54 eV where it comes nearest: it has 6 Bi at 3.01 to 3.53 Å, where Te had 6 Bi at 3.26 Å, and lies 0.6 Å off the site.", "In DD-RSH-CAM some of the charge is in a band at a charge of 0, so that state is left out.", "The defect's own relaxation in DD-RSH-CAM gained 0.00 eV at +1 and 0.01 eV at −1.", "These further numbers aren't settled. A state at a charge of 0 isn't counted, since some of the charge is in a band. If it is counted, then by DD-RSH-CAM's own states, at +1, 0 and −1, (+1/0) lies 0.43 eV inside the conduction band. The energy of so spread an electron depends on the cell. At its one k-point, the perfect crystal's lowest empty level lies 0.57 eV above the conduction-band bottom, and the electron gains up to 0.07 eV by exchange with itself.", "A shallow level's depth isn't the hybrid's own, since the model takes the mass and permittivity that the study in r²SCAN used."]}, "run_times": ["HSE06 single point, with a search for lower states, in our DFT code (50 atoms): 195 s on 8 vCPUs (AMD EPYC).", "HSE06 relaxation, with a search for lower states, in our DFT code (50 atoms): 16 s on one H200.", "HSE06 band edges of the host in our DFT code, 2 runs (5 atoms): 8 to 13 s each on 16 vCPUs (AMD EPYC, Intel Xeon).", "HSE06 relaxation of the host's own cell in our DFT code (5 atoms): 56 s on 8 vCPUs (Intel Xeon).", "HSE06 relaxation, with a search for lower states, in our DFT code, 3 runs (50 atoms): 224 to 715 s each on 8 vCPUs (AMD EPYC, Intel Xeon).", "DD-RSH-CAM single point, with a search for lower states, in our DFT code (50 atoms): 228 s on 8 vCPUs (AMD EPYC).", "DD-RSH-CAM relaxation, with a search for lower states, in our DFT code, 4 runs (50 atoms): 136 to 1,775 s each on 8 vCPUs (AMD EPYC, Intel Xeon).", "DD-RSH-CAM band edges of the host in our DFT code (5 atoms): 8 s on 16 vCPUs (AMD EPYC).", "DD-RSH-CAM relaxation of the host's own cell in our DFT code (5 atoms): 15 s on 8 vCPUs (AMD EPYC).", "HSE06 single point of a reference in our DFT code, 2 runs (3 to 4 atoms): 9 to 22 s each on 8 vCPUs (AMD EPYC).", "r²SCAN+rVV10 single point, with a search for lower states, in our DFT code, 2 runs (50 atoms): 40 to 145 s each on 8 vCPUs (AMD EPYC, Intel Xeon).", "r²SCAN+rVV10 single point of a reference in our DFT code, 2 runs (3 to 4 atoms): 5 to 7 s each on 8 vCPUs (AMD EPYC, Intel Xeon)."]}